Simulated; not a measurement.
{"formula": "Ba3Al2Ge2", "space_group": "Immm", "property": "Raman spectrum", "method": {"name": "harmonic modes at Γ, from force constants by perturbation theory in r²SCAN", "program": "The DFT code, with our own scripts for the modes and their symmetries", "known_error": "In our tests on 8 metals, half of 23 measured Raman lines were met within 2.1%, but three were 13 to 15% off."}, "notes": ["Only a few kinds of bond are examined in naming a mode's motion, so it may also stretch others.", "The lines' areas aren't calculated.", "The k-points can move a metal's low modes far: in our tests a denser mesh raised one by half in one metal, and made a large imaginary one real in another."], "caution": "Some of these results are doubtful; see the notes after them.", "structure": {"cell": {"a": 4.348, "b": 5.165, "c": 20.018}, "sites": [["Ba", "2a", 0, 0, 0], ["Ba", "4j", 0.5, 0, 0.1839], ["Al", "4i", 0, 0, 0.4353], ["Ge", "4j", 0.5, 0, 0.3651]], "relaxed_in": "r²SCAN", "starting_structure": "a calculated one from the Materials Project"}, "values": {"lines_allowed_by_symmetry": 9, "strongest_line_cm-1": null, "strongest_line_percent_of_area": null, "strongest_line_efficiency_1e-9_per_cm_per_sr": null, "total_efficiency_1e-9_per_cm_per_sr": null, "lines": [{"frequency_cm-1": 52, "symmetry": "B2g", "kinetic_energy_and_motion": "Ba 87%"}, {"frequency_cm-1": 57, "symmetry": "B3g", "kinetic_energy_and_motion": "Ge 50%, Ba 47%"}, {"frequency_cm-1": 83, "symmetry": "Ag", "kinetic_energy_and_motion": "Ba 97%"}, {"frequency_cm-1": 94, "symmetry": "B3g", "kinetic_energy_and_motion": "Ge 50%, Ba 47%"}, {"frequency_cm-1": 108, "symmetry": "B2g", "kinetic_energy_and_motion": "Ge 70%, Al 17%"}, {"frequency_cm-1": 132, "symmetry": "Ag", "kinetic_energy_and_motion": "Ge 95%"}, {"frequency_cm-1": 162, "symmetry": "B3g", "kinetic_energy_and_motion": "Al 94%"}, {"frequency_cm-1": 279, "symmetry": "B2g", "kinetic_energy_and_motion": "Al 81%, Ge 19%; stretches Al–Ge"}, {"frequency_cm-1": 359, "symmetry": "Ag", "kinetic_energy_and_motion": "Al 97%; stretches Al–Ge"}], "optical_modes_by_where_symmetry_allows_them": {"Raman": "3Ag + 3B2g + 3B3g", "infrared": "3B1u + 3B2u + 3B3u"}}, "ground_state": {"method": "r²SCAN", "program": "dft", "energy_above_hull_meV_per_atom": 0, "magnetic_order": "none"}, "notes_on_the_results": {"notes": ["In r²SCAN the crystal has no gap, so any laser would be in resonance.", "A separate calculation of its harmonic spectrum, by frozen waves, found no imaginary mode at its own wavevectors."]}, "run_times": {"this_property": ["r²SCAN DFPT Γ-point phonons with their ground state (7 atoms, 480 k-points): 10 min on 16 vCPUs (AMD EPYC)."]}}